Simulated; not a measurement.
{"material": "La₂Ni₃ on diamond(001)", "family": "contacts to diamond", "design": {"semiconductor": "diamond", "face": "(001)", "contact": "La2Ni3", "termination": null}, "name": "La₂Ni₃ on diamond(001)", "semiconductor": "diamond", "semiconductor_face": "(001)", "contact": "La2Ni3", "contact_structure": "relaxed from COD 1540869", "contact_space_group": "Cmce", "spin": "none, so any magnetic order is left out", "terminating_element": null, "segregated_element": null, "method": "Periodic cells of alternating semiconductor and contact, each with two interfaces and its own orientation of the contact, which takes the strain. The learned potential PET-MAD chose each cell's endings and arrangement. Our DFT code then relaxed all but the semiconductor's middle in r²SCAN (PAW, 480 eV). A barrier joins r²SCAN's Fermi level to the bulk's HSE06 band edges through the electrostatic potential in that middle, with spin–orbit coupling in the valence edge. It and the interface energy are means of the cell's two interfaces. The interface energy is against the bulk semiconductor and the strained contact, whose strain energy is the learned potential's, at the chemical potentials given, which are in the middle of any range that is left free, and against the pure element for any added atoms. That with no reservoir has each cell at the potentials that favour it least, of those that the two crystals allow. A relaxation has settled once its forces are under 0.12 eV/Å and the next step promises under 0.03 eV, or once they are under 0.35 eV/Å and two steps have gained under 0.03 eV.", "check_against_measurements": {"summary": "This method failed its comparison with measurements on such contacts. Against published hole barriers of 38 contacts on bare or terminated diamond, it was 0.62 eV off (root mean square), and 0.31 eV too high on average. The difference between two contacts or terminations was 0.66 eV off, which ties with the 0.67 eV of predicting none. Compounds and interface energies are unchecked. That comparison came before terminated faces were made to keep their order, and a rerun of most of those cases was no better. The calculated gap is 5.30 eV, against a measured 5.47 (as quoted by Baumann and Nemanich, Journal of Applied Physics 83, 2072, 1998). So these values are this method's, and aren't known to be a real contact's.", "properties": {}}, "notes": ["every interface is clean and at 0 K; the search lets the outer 3 to 4 Å of each crystal mix, which for a reactive metal can take up most or all of the contact, as that may be only 11 Å thick", "the search is short and can miss the lowest arrangement, and the barriers have no image lowering or band bending", "the k-mesh is shifted to leave out the zone's centre, so states at a band's very edge aren't sampled; a negative barrier means that the Fermi level lies in the band, and its size is rough", "VASP supplied the band edges' small steps from the k-mesh to the true extrema, and the spin–orbit shift"], "electron_barrier_eV": 4.11, "hole_barrier_eV": 1.18, "hse06_band_gap_eV": 5.3, "interface_energy_J_per_m2": 3.06, "interface_energy_with_no_reservoir_J_per_m2": 3.18, "values_are": "means over the cells", "cells_without_a_result": 0, "barrier_standard_error_eV": 0.11, "barrier_standard_error_is": "from these cells' scatter", "chemical_potentials_against_the_elements_eV": {"C": 0.0, "La": -0.34, "Ni": -0.23}, "cells": [{"contact_face": "(001)", "contact_strains_percent": [4.5, 1.5], "area_angstrom2": 25.4, "formula": "C88La10Ni13", "electron_barrier_eV": 4.22, "hole_barrier_eV": 1.07, "interface_energy_J_per_m2": 2.98, "k_mesh": [6, 6, 1], "largest_force_eV_per_angstrom": 0.286, "relaxation_settled": true, "thickest_mixed_layer_angstrom": 0.0, "contact_atoms": 23, "contact_atoms_over_3.6_angstrom_from_the_semiconductors": 17, "structure_from_the_learned_potential": {"lattice_angstrom": [[-5.035, 0.0, 0.0], [-2.518, -5.035, 0.0], [-1.251, -0.469, 37.312]], "species": ["Ni", "Ni", "La", "Ni", "La", "C", "C", "C", "C", "C", "C", "C", "C", "C", "C", "C", "C", "C", "C", "C", "C", "C", "C", "C", "C", "C", "C", "C", "C", "C", "C", "C", "C", "C", "C", "C", "C", "C", "C", "C", "C", "C", "C", "C", "C", "C", "C", "C", "C", "C", "C", "C", "C", "C", "C", "C", "C", "C", "C", "C", "C", "C", "C", "C", "C", "C", "C", "C", "C", "C", "C", "C", "C", "C", "C", "C", "C", "C", "C", "C", "C", "C", "C", "C", "C", "C", "C", "C", "C", "C", "C", "C", "C", "La", "Ni", "La", "Ni", "Ni", "La", "Ni", "La", "Ni", "Ni", "La", "Ni", "La", "Ni", "Ni", "La", "Ni", "La"], "cartesian_positions_angstrom": [[-5.011, -4.434, -13.554], [-2.553, -4.433, -13.548], [-1.26, -1.992, -12.053], [-3.786, -3.693, -11.512], [-3.779, -0.106, -11.275], [-2.555, -3.292, -9.763], [-5.004, -3.295, -9.763], [-5.037, -1.714, -9.703], [-2.512, -1.712, -9.7], [-6.297, -3.686, -8.943], [-3.78, -3.672, -8.91], [-1.255, -1.359, -8.903], [-3.776, -1.363, -8.893], [-3.774, -5.037, -8.105], [-6.291, -5.041, -8.096], [-1.257, -2.528, -7.912], [-3.776, -2.53, -7.899], [-5.03, -5.032, -7.166], [-2.517, -5.039, -7.17], [-2.515, -2.528, -7.056], [-5.037, -2.525, -7.056], [-5.038, -1.248, -6.225], [-2.511, -3.8, -6.222], [-2.514, -1.25, -6.225], [-5.034, -3.794, -6.217], [-3.778, -1.25, -5.337], [-1.257, -1.242, -5.334], [-3.771, -3.795, -5.336], [-6.293, -3.795, -5.329], [-1.262, -2.518, -4.453], [-3.774, -2.524, -4.452], [-6.293, -5.041, -4.441], [-3.777, -5.035, -4.439], [-2.518, -5.036, -3.561], [-5.036, -5.036, -3.561], [-5.036, -2.518, -3.561], [-2.518, -2.518, -3.561], [-2.518, -3.777, -2.67], [-5.036, -3.777, -2.67], [-5.036, -1.259, -2.67], [-2.518, -1.259, -2.67], [-3.777, -1.259, -1.78], [-1.259, -1.259, -1.78], [-3.777, -3.777, -1.78], [-6.294, -3.777, -1.78], [-6.294, -5.036, -0.89], [-3.777, -5.036, -0.89], [-3.777, -2.518, -0.89], [-1.259, -2.518, -0.89], [-2.518, -2.518, 0.0], [-5.036, -2.518, 0.0], [-2.518, -5.036, 0.0], [-2.518, 0.0, 0.0], [-2.518, -1.259, 0.89], [-5.036, -1.259, 0.89], [-2.518, -3.777, 0.89], [-5.036, -3.777, 0.89], [-6.294, -3.777, 1.78], [-3.777, -3.777, 1.78], [-3.777, -1.259, 1.78], [-1.259, -1.259, 1.78], [-1.259, -2.518, 2.67], [-3.777, -2.518, 2.67], [-3.777, 0.0, 2.67], [-1.259, 0.0, 2.67], [-5.036, -5.036, 3.561], [-2.518, -5.036, 3.561], [-2.518, -2.518, 3.561], [-5.036, -2.518, 3.561], [-5.034, -3.765, 4.448], [-2.517, -3.76, 4.447], [-5.04, -1.275, 4.449], [-2.521, -1.271, 4.457], [-3.776, -3.762, 5.335], [-1.258, -1.271, 5.344], [-6.294, -3.754, 5.334], [-3.785, -1.263, 5.343], [-3.772, -5.027, 6.176], [-6.298, -5.02, 6.174], [-6.295, -2.521, 6.288], [-3.781, -2.521, 6.28], [-5.036, -5.027, 7.012], [-2.516, -5.027, 7.029], [-2.522, -2.516, 7.208], [-5.036, -2.525, 7.219], [-2.52, -1.159, 8.006], [-5.035, -1.162, 8.017], [-5.036, -3.888, 8.026], [-2.52, -3.87, 8.055], [-3.781, -0.814, 8.819], [-1.256, -0.816, 8.817], [-3.808, -4.27, 8.875], [-6.266, -4.268, 8.873], [-2.517, -2.424, 10.393], [-5.036, -3.865, 10.627], [-5.034, -0.537, 11.17], [-3.804, -3.119, 12.663], [-6.267, -3.122, 12.667], [-2.515, -0.51, 13.791], [-2.517, -4.025, 14.514], [-5.033, -2.447, 15.158], [-6.285, -4.967, 16.356], [-3.787, -4.968, 16.361], [-2.516, -2.478, 17.518], [-5.033, -4.012, 18.216], [-5.031, -0.519, 18.907], [-3.779, -3.053, 20.067], [-6.285, -3.054, 20.07], [-2.512, -0.536, 21.268], [-2.514, -4.006, 21.911], [-5.032, -2.474, 22.634]]}, "structure_relaxed_in_r2scan": {"lattice_angstrom": [[-5.035, 0.0, 0.0], [-2.518, -5.035, 0.0], [-1.257, -0.54, 37.547]], "species": ["Ni", "Ni", "La", "Ni", "La", "C", "C", "C", "C", "C", "C", "C", "C", "C", "C", "C", "C", "C", "C", "C", "C", "C", "C", "C", "C", "C", "C", "C", "C", "C", "C", "C", "C", "C", "C", "C", "C", "C", "C", "C", "C", "C", "C", "C", "C", "C", "C", "C", "C", "C", "C", "C", "C", "C", "C", "C", "C", "C", "C", "C", "C", "C", "C", "C", "C", "C", "C", "C", "C", "C", "C", "C", "C", "C", "C", "C", "C", "C", "C", "C", "C", "C", "C", "C", "C", "C", "C", "C", "C", "C", "C", "C", "C", "La", "Ni", "La", "Ni", "Ni", "La", "Ni", "La", "Ni", "Ni", "La", "Ni", "La", "Ni", "Ni", "La", "Ni", "La"], "cartesian_positions_angstrom": [[-4.993, -4.403, -13.659], [-2.554, -4.402, -13.662], [-1.257, -1.977, -11.984], [-3.772, -3.657, -11.601], [-3.776, -0.065, -11.258], [-2.542, -3.301, -9.764], [-5.01, -3.301, -9.764], [-5.042, -1.699, -9.722], [-2.514, -1.7, -9.722], [-6.294, -3.678, -8.932], [-3.775, -3.667, -8.919], [-1.261, -1.341, -8.912], [-3.778, -1.351, -8.898], [-3.778, -5.025, -8.112], [-6.293, -5.029, -8.103], [-1.26, -2.515, -7.925], [-3.777, -2.517, -7.91], [-5.032, -5.026, -7.179], [-2.52, -5.024, -7.183], [-2.518, -2.515, -7.068], [-5.038, -2.523, -7.068], [-5.035, -1.241, -6.239], [-2.516, -3.786, -6.23], [-2.518, -1.239, -6.231], [-5.036, -3.79, -6.224], [-3.78, -1.241, -5.342], [-1.256, -1.24, -5.347], [-3.774, -3.792, -5.338], [-6.296, -3.787, -5.336], [-1.258, -2.51, -4.456], [-3.777, -2.516, -4.457], [-6.294, -5.033, -4.445], [-3.777, -5.036, -4.445], [-2.518, -5.036, -3.561], [-5.036, -5.036, -3.561], [-5.036, -2.518, -3.561], [-2.518, -2.518, -3.561], [-2.518, -3.777, -2.67], [-5.036, -3.777, -2.67], [-5.036, -1.259, -2.67], [-2.518, -1.259, -2.67], [-3.777, -1.259, -1.78], [-1.259, -1.259, -1.78], [-3.777, -3.777, -1.78], [-6.294, -3.777, -1.78], [-6.294, -5.036, -0.89], [-3.777, -5.036, -0.89], [-3.777, -2.518, -0.89], [-1.259, -2.518, -0.89], [-2.518, -2.518, 0.0], [-5.036, -2.518, 0.0], [-2.518, -5.036, 0.0], [-2.518, 0.0, 0.0], [-2.518, -1.259, 0.89], [-5.036, -1.259, 0.89], [-2.518, -3.777, 0.89], [-5.036, -3.777, 0.89], [-6.294, -3.777, 1.78], [-3.777, -3.777, 1.78], [-3.777, -1.259, 1.78], [-1.259, -1.259, 1.78], [-1.259, -2.518, 2.67], [-3.777, -2.518, 2.67], [-3.777, 0.0, 2.67], [-1.259, 0.0, 2.67], [-5.036, -5.036, 3.561], [-2.518, -5.036, 3.561], [-2.518, -2.518, 3.561], [-5.036, -2.518, 3.561], [-5.036, -3.762, 4.447], [-2.519, -3.762, 4.453], [-5.035, -1.274, 4.449], [-2.521, -1.273, 4.456], [-3.78, -3.76, 5.341], [-1.255, -1.275, 5.342], [-6.292, -3.768, 5.34], [-3.783, -1.27, 5.347], [-3.776, -5.032, 6.174], [-6.292, -5.032, 6.186], [-6.294, -2.525, 6.289], [-3.78, -2.52, 6.293], [-5.031, -5.031, 7.023], [-2.521, -5.032, 7.033], [-2.517, -2.515, 7.215], [-5.038, -2.524, 7.224], [-2.52, -1.16, 8.011], [-5.037, -1.17, 8.021], [-5.038, -3.883, 8.031], [-2.518, -3.869, 8.041], [-3.784, -0.817, 8.834], [-1.254, -0.817, 8.833], [-3.801, -4.25, 8.873], [-6.273, -4.251, 8.874], [-2.518, -2.448, 10.371], [-5.036, -3.895, 10.709], [-5.036, -0.531, 11.091], [-3.82, -3.125, 12.765], [-6.256, -3.128, 12.765], [-2.516, -0.513, 13.792], [-2.521, -3.994, 14.613], [-5.04, -2.493, 15.278], [-6.274, -4.998, 16.421], [-3.782, -5.005, 16.429], [-2.527, -2.527, 17.652], [-5.033, -4.037, 18.318], [-5.022, -0.515, 18.99], [-3.793, -3.083, 20.218], [-6.284, -3.076, 20.21], [-2.509, -0.554, 21.376], [-2.51, -4.085, 22.029], [-5.033, -2.525, 22.85]]}}, {"contact_face": "(010)", "contact_strains_percent": [1.5, -4.7], "area_angstrom2": 38.0, "formula": "C120La12Ni16", "electron_barrier_eV": 4.0, "hole_barrier_eV": 1.3, "interface_energy_J_per_m2": 3.13, "k_mesh": [6, 4, 1], "largest_force_eV_per_angstrom": 0.197, "relaxation_settled": true, "thickest_mixed_layer_angstrom": 0.0, "contact_atoms": 28, "contact_atoms_over_3.6_angstrom_from_the_semiconductors": 20, "structure_from_the_learned_potential": {"lattice_angstrom": [[5.035, 0.0, 0.0], [0.0, 7.553, 0.0], [1.3, -3.291, 32.745]], "species": ["La", "La", "Ni", "Ni", "C", "C", "C", "C", "C", "C", "C", "C", "C", "C", "C", "C", "C", "C", "C", "C", "C", "C", "C", "C", "C", "C", "C", "C", "C", "C", "C", "C", "C", "C", "C", "C", "C", "C", "C", "C", "C", "C", "C", "C", "C", "C", "C", "C", "C", "C", "C", "C", "C", "C", "C", "C", "C", "C", "C", "C", "C", "C", "C", "C", "C", "C", "C", "C", "C", "C", "C", "C", "C", "C", "C", "C", "C", "C", "C", "C", "C", "C", "C", "C", "C", "C", "C", "C", "C", "C", "C", "C", "C", "C", "C", "C", "C", "C", "C", "C", "C", "C", "C", "C", "C", "C", "C", "C", "C", "C", "C", "C", "C", "C", "C", "C", "C", "C", "C", "C", "C", "C", "C", "C", "Ni", "Ni", "La", "La", "La", "La", "Ni", "Ni", "Ni", "Ni", "Ni", "Ni", "La", "La", "La", "La", "Ni", "Ni", "Ni", "Ni", "Ni", "Ni", "La", "La"], "cartesian_positions_angstrom": [[2.521, 2.479, -10.984], [0.0, 5.118, -10.573], [2.519, 6.973, -10.524], [0.0, 0.756, -10.105], [3.344, 3.778, -8.868], [1.689, 3.774, -8.871], [1.583, 1.23, -8.855], [3.454, 1.232, -8.851], [3.296, 6.315, -8.802], [1.732, 6.318, -8.808], [1.339, 2.516, -8.052], [1.36, 5.025, -8.053], [3.692, 2.519, -8.04], [3.689, 5.025, -8.044], [1.349, 7.563, -8.004], [3.686, 7.556, -8.0], [5.045, 5.033, -7.206], [0.005, 2.519, -7.218], [5.035, 7.542, -7.179], [2.512, 2.511, -7.047], [2.52, 5.031, -7.029], [2.514, 0.018, -7.011], [5.042, 3.773, -6.287], [-0.0, 1.266, -6.283], [5.034, 6.28, -6.278], [2.514, 3.776, -6.186], [2.514, 1.266, -6.17], [2.516, 6.29, -6.17], [1.252, 3.775, -5.34], [3.783, 3.767, -5.346], [3.79, 1.27, -5.332], [1.241, 1.271, -5.33], [3.79, 6.292, -5.337], [1.243, 6.288, -5.337], [3.791, 2.516, -4.443], [1.25, 5.034, -4.444], [1.251, 2.52, -4.449], [1.241, 0.004, -4.449], [3.788, 0.006, -4.447], [3.785, 5.032, -4.442], [2.518, 0.0, -3.561], [2.518, 2.518, -3.561], [2.518, 5.036, -3.561], [0.0, 0.0, -3.561], [0.0, 2.518, -3.561], [0.0, 5.036, -3.561], [2.518, 1.259, -2.67], [2.518, 3.777, -2.67], [2.518, 6.294, -2.67], [0.0, 1.259, -2.67], [0.0, 3.777, -2.67], [5.036, 6.294, -2.67], [3.777, 6.294, -1.78], [3.777, 1.259, -1.78], [3.777, 3.777, -1.78], [1.259, 6.294, -1.78], [1.259, 1.259, -1.78], [1.259, 3.777, -1.78], [3.777, 7.553, -0.89], [3.777, 2.518, -0.89], [3.777, 5.036, -0.89], [1.259, 7.553, -0.89], [1.259, 2.518, -0.89], [1.259, 5.036, -0.89], [0.0, 5.036, 0.0], [0.0, 0.0, 0.0], [0.0, 2.518, 0.0], [2.518, 5.036, 0.0], [2.518, 0.0, 0.0], [2.518, 2.518, 0.0], [0.0, 6.294, 0.89], [0.0, 1.259, 0.89], [0.0, 3.777, 0.89], [2.518, 6.294, 0.89], [2.518, 1.259, 0.89], [2.518, 3.777, 0.89], [1.259, 3.777, 1.78], [1.259, 6.294, 1.78], [1.259, 1.259, 1.78], [3.777, 3.777, 1.78], [3.777, 6.294, 1.78], [3.777, 1.259, 1.78], [1.259, 5.036, 2.67], [1.259, 7.553, 2.67], [1.259, 2.518, 2.67], [3.777, 5.036, 2.67], [3.777, 7.553, 2.67], [3.777, 2.518, 2.67], [2.518, 2.518, 3.561], [2.518, 5.036, 3.561], [2.518, 0.0, 3.561], [5.036, 2.518, 3.561], [5.036, 5.036, 3.561], [5.036, 0.0, 3.561], [5.032, 6.29, 4.441], [2.528, 6.291, 4.443], [2.527, 1.263, 4.448], [5.028, 1.259, 4.451], [2.529, 3.778, 4.455], [5.028, 3.778, 4.455], [1.26, 6.287, 5.282], [1.261, 1.26, 5.297], [1.261, 3.782, 5.304], [3.781, 6.291, 5.378], [3.776, 1.266, 5.386], [3.777, 3.78, 5.403], [1.255, 7.533, 6.124], [1.257, 2.525, 6.149], [1.264, 5.048, 6.159], [3.772, 0.008, 6.291], [3.777, 5.038, 6.323], [3.775, 2.518, 6.328], [2.427, 7.545, 7.11], [0.082, 7.543, 7.111], [0.092, 2.525, 7.163], [2.419, 2.528, 7.163], [0.084, 5.04, 7.155], [2.437, 5.039, 7.158], [0.476, 1.23, 7.913], [2.042, 1.231, 7.912], [0.326, 6.323, 7.97], [2.2, 6.322, 7.97], [0.432, 3.776, 7.978], [2.092, 3.78, 7.979], [3.78, 6.801, 9.226], [1.271, 0.576, 9.634], [3.78, 2.426, 9.692], [1.263, 5.068, 10.1], [3.782, 6.667, 11.985], [1.266, 1.529, 12.133], [2.566, 4.029, 12.533], [5.009, 4.032, 12.532], [3.793, 2.132, 13.468], [1.275, 5.845, 13.541], [2.532, 0.219, 14.397], [0.02, 0.224, 14.398], [1.286, 2.887, 15.051], [3.804, 5.175, 14.998], [3.802, 1.359, 16.819], [1.287, 6.623, 16.872], [2.556, 4.024, 17.465], [0.033, 4.021, 17.466], [1.298, 2.116, 18.402], [3.815, 5.947, 18.328], [0.075, 0.213, 19.32], [2.519, 0.215, 19.324], [3.82, 2.723, 19.74], [1.302, 5.13, 19.888]]}, "structure_relaxed_in_r2scan": {"lattice_angstrom": [[5.035, 0.0, 0.0], [0.0, 7.553, 0.0], [1.311, -3.431, 32.957]], "species": ["La", "La", "Ni", "Ni", "C", "C", "C", "C", "C", "C", "C", "C", "C", "C", "C", "C", "C", "C", "C", "C", "C", "C", "C", "C", "C", "C", "C", "C", "C", "C", "C", "C", "C", "C", "C", "C", "C", "C", "C", "C", "C", "C", "C", "C", "C", "C", "C", "C", "C", "C", "C", "C", "C", "C", "C", "C", "C", "C", "C", "C", "C", "C", "C", "C", "C", "C", "C", "C", "C", "C", "C", "C", "C", "C", "C", "C", "C", "C", "C", "C", "C", "C", "C", "C", "C", "C", "C", "C", "C", "C", "C", "C", "C", "C", "C", "C", "C", "C", "C", "C", "C", "C", "C", "C", "C", "C", "C", "C", "C", "C", "C", "C", "C", "C", "C", "C", "C", "C", "C", "C", "C", "C", "C", "C", "Ni", "Ni", "La", "La", "La", "La", "Ni", "Ni", "Ni", "Ni", "Ni", "Ni", "La", "La", "La", "La", "Ni", "Ni", "Ni", "Ni", "Ni", "Ni", "La", "La"], "cartesian_positions_angstrom": [[2.52, 2.47, -10.95], [0.002, 5.053, -10.545], [2.52, 7.02, -10.479], [0.002, 0.701, -10.178], [3.344, 3.775, -8.876], [1.693, 3.773, -8.876], [1.462, 1.232, -8.875], [3.579, 1.234, -8.873], [3.296, 6.324, -8.797], [1.744, 6.326, -8.797], [1.33, 2.506, -8.052], [1.358, 5.024, -8.043], [3.71, 2.51, -8.051], [3.684, 5.024, -8.041], [1.331, 7.563, -8.0], [3.71, 7.562, -8.002], [5.04, 5.032, -7.22], [0.003, 2.528, -7.21], [5.038, 7.539, -7.173], [2.519, 2.498, -7.067], [2.52, 5.031, -7.034], [2.522, 0.026, -7.024], [5.035, 3.774, -6.288], [0.004, 1.262, -6.278], [5.039, 6.285, -6.277], [2.521, 3.767, -6.197], [2.518, 1.267, -6.181], [2.518, 6.298, -6.185], [1.249, 3.777, -5.348], [3.789, 3.773, -5.343], [3.792, 1.259, -5.34], [1.248, 1.265, -5.336], [3.79, 6.291, -5.342], [1.249, 6.291, -5.338], [3.79, 2.514, -4.452], [1.248, 5.034, -4.452], [1.246, 2.521, -4.451], [1.246, 0.001, -4.451], [3.789, -0.002, -4.451], [3.787, 5.036, -4.452], [2.518, 0.0, -3.561], [2.518, 2.518, -3.561], [2.518, 5.036, -3.561], [0.0, 0.0, -3.561], [0.0, 2.518, -3.561], [0.0, 5.036, -3.561], [2.518, 1.259, -2.67], [2.518, 3.777, -2.67], [2.518, 6.294, -2.67], [0.0, 1.259, -2.67], [0.0, 3.777, -2.67], [5.036, 6.294, -2.67], [3.777, 6.294, -1.78], [3.777, 1.259, -1.78], [3.777, 3.777, -1.78], [1.259, 6.294, -1.78], [1.259, 1.259, -1.78], [1.259, 3.777, -1.78], [3.777, 7.553, -0.89], [3.777, 2.518, -0.89], [3.777, 5.036, -0.89], [1.259, 7.553, -0.89], [1.259, 2.518, -0.89], [1.259, 5.036, -0.89], [0.0, 5.036, 0.0], [0.0, 0.0, 0.0], [0.0, 2.518, 0.0], [2.518, 5.036, 0.0], [2.518, 0.0, 0.0], [2.518, 2.518, 0.0], [0.0, 6.294, 0.89], [0.0, 1.259, 0.89], [0.0, 3.777, 0.89], [2.518, 6.294, 0.89], [2.518, 1.259, 0.89], [2.518, 3.777, 0.89], [1.259, 3.777, 1.78], [1.259, 6.294, 1.78], [1.259, 1.259, 1.78], [3.777, 3.777, 1.78], [3.777, 6.294, 1.78], [3.777, 1.259, 1.78], [1.259, 5.036, 2.67], [1.259, 7.553, 2.67], [1.259, 2.518, 2.67], [3.777, 5.036, 2.67], [3.777, 7.553, 2.67], [3.777, 2.518, 2.67], [2.518, 2.518, 3.561], [2.518, 5.036, 3.561], [2.518, 0.0, 3.561], [5.036, 2.518, 3.561], [5.036, 5.036, 3.561], [5.036, 0.0, 3.561], [5.031, 6.291, 4.446], [2.531, 6.29, 4.448], [2.526, 1.262, 4.448], [5.028, 1.262, 4.448], [2.527, 3.778, 4.456], [5.028, 3.778, 4.457], [1.262, 6.286, 5.294], [1.26, 1.256, 5.296], [1.26, 3.786, 5.31], [3.782, 6.288, 5.383], [3.777, 1.264, 5.383], [3.777, 3.781, 5.398], [1.262, 7.528, 6.135], [1.259, 2.522, 6.146], [1.262, 5.056, 6.178], [3.778, 0.011, 6.28], [3.779, 5.027, 6.322], [3.776, 2.518, 6.326], [2.451, 7.541, 7.112], [0.072, 7.542, 7.11], [0.094, 2.529, 7.152], [2.423, 2.529, 7.152], [0.073, 5.044, 7.162], [2.45, 5.041, 7.163], [0.484, 1.229, 7.907], [2.037, 1.228, 7.908], [0.2, 6.32, 7.984], [2.322, 6.318, 7.984], [0.435, 3.778, 7.986], [2.086, 3.778, 7.989], [3.778, 6.858, 9.286], [1.259, 0.536, 9.592], [3.776, 2.51, 9.654], [1.258, 5.086, 10.06], [3.772, 6.559, 12.067], [1.256, 1.444, 12.121], [2.551, 3.975, 12.567], [5.012, 3.977, 12.569], [3.784, 2.07, 13.487], [1.268, 5.815, 13.561], [2.521, 0.175, 14.485], [0.018, 0.18, 14.484], [1.287, 2.811, 15.094], [3.806, 5.152, 15.04], [3.805, 1.351, 16.94], [1.286, 6.562, 16.998], [2.569, 3.983, 17.551], [0.037, 3.979, 17.552], [1.306, 2.082, 18.541], [3.821, 5.893, 18.482], [0.078, 0.176, 19.474], [2.537, 0.177, 19.475], [3.832, 2.694, 19.923], [1.314, 5.143, 19.975]]}}], "notes_on_the_results": {"notes": ["the search could add or remove atoms at the chemical potentials given, as if from a reservoir, and the interface energy includes what that gained; had the two crystals been their only source, with pure elements left over, the same cells would give 3.18 J/m², or less if those elements reacted in turn"]}, "run_times": ["structure search with the learned potential PET-MAD, 2 runs (111 to 148 atoms): 515 to 617 s each on 16 vCPUs (Intel Xeon).", "r²SCAN relaxation in our DFT code, 2 runs (111 to 148 atoms): 357 to 464 s each on 16 vCPUs (Intel Xeon).", "r²SCAN single point in our DFT code (111 atoms): 495 s on 16 vCPUs (AMD EPYC).", "r²SCAN single point in our DFT code (148 atoms): 87 s on 16 vCPUs (AMD EPYC)."]}